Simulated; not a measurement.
{"formula": "Cu2CdSnS4", "space_group": "I-42m", "property": "point defect", "of": {"defect": "N on S's site"}, "method": {"name": "r²SCAN supercell at one k-point, searched from several starting structures in PBEsol, corrected for its size, and set against HSE06's band edges, with the energies of the states that are stable or nearly so from a larger supercell of 128 atoms", "program": "VASP 6.6.1, with our DFT code for the band edges and the permittivity, and pydefect 0.10.1 for the correction", "known_error": "Twenty-four acceptors' levels were 0.26 eV from measured ones on average, and mostly too deep; formation energies were 0.5 eV off for Schottky and Frenkel pairs, nearly all in halides, and a like calculation of neutral oxygen vacancies was 0.8 eV off; those tests had no larger supercell, with which 21 acceptors' error fell from 0.22 to 0.16 eV."}, "notes": ["Charges from +1 to −1 were calculated, in a supercell of 48 atoms whose images lie 10.4 Å apart. There, at one mean-value k-point, away from Γ, VASP relaxed 18 defect structures with PBEsol, and then, with r²SCAN, the best at each charge that the defect held. A relaxation stops, often at its first step in the second functional, once it is predicted to gain under 4 meV more in the first or 8 meV in the second, and that gain is counted. One that runs out of steps may have up to 50 meV left. The size correction (after Kumagai and Oba) uses a static permittivity of 11.6 to 11.7 by axis, from our DFT code's perturbation theory with r²SCAN. That functional gives this crystal a direct gap of only 0.29 eV, so the permittivity is a rough one, from a coarse k-mesh that avoids the points of high symmetry.", "N₂ is taken as no richer than at 1000 K and 1 bar, and all else is at 0 K.", "The remaining notes are on the crystal's structure and ground state.", "r²SCAN puts Cu's and Ag's filled d levels too high, so such a compound's gap is typically 0.6 to 1.1 eV too narrow, and can close."], "caution": "Some of these results are doubtful; see the notes after them.", "values": {"host_band_gap_eV": 1.06, "stable_charges": [0, -1], "transition_levels": [{"charges": "0/-1", "above_valence_band_eV": 0.09, "below_conduction_band_eV": 0.97, "kind": "probably a shallow acceptor"}], "formation_energy_with_fermi_level_at_valence_band_top_eV": {"+1": 3.82, "0": 3.31, "-1": 3.41}, "formation_energy_with_fermi_level_in_mid_gap_eV": 2.87, "growth_for_these_energies": {"favours_the_defect": "most", "chemical_potentials_from_elements_at_0_K_eV": {"N": -1.03, "S": -0.84}, "in_equilibrium_with": ["the phases into which the crystal would decompose, in its place", "elemental Cu", "N₂ gas at 1000 K and 1 bar", "solid CdS from the Materials Project", "solid SnS from the Materials Project"]}, "unpaired_electrons": {"0": 1, "-1": 0}}, "structure": {"cell": {"a": 5.582, "c": 10.882}, "sites": [["Cu", "4d", 0, 0.5, 0.25], ["Cd", "2a", 0, 0, 0], ["Sn", "2b", 0, 0, 0.5], ["S", "8i", 0.2416, 0.2416, 0.3603]], "relaxed_in": "r²SCAN", "starting_structure": "a calculated one from the Materials Project"}, "ground_state": {"method": "r²SCAN", "program": "our DFT code", "energy_above_hull_meV_per_atom": 6, "magnetic_order": "none"}, "notes_on_the_results": {"notes": ["Aligned by the mean electrostatic potential, HSE06's valence-band top lies 0.64 eV below r²SCAN's, and its conduction-band bottom 0.12 eV above r²SCAN's, whose gap is 0.31 eV with the supercell's settings. These values leave out spin–orbit coupling, which narrows the ground state's gap by 0.03 eV. Unless it is said below, a deep level stays put while those edges move, so its depth changes by that edge's shift.", "With r²SCAN, VASP also relaxed the states that are stable or nearly so in a larger supercell, of 128 atoms whose images lie 15.6 Å apart, and corrected them likewise. That changed their energies by +0.02 eV at 0 and −0.02 eV at −1. The results include those changes, while the structures and any other state's energy are the first cell's. Counting from the valence-band top, the first cell alone gave (0/−1) at 0.14 eV.", "At a charge of 0 the hole has a wide orbital made of the band's own states, so that hole's energy is counted from the valence-band top, and moves with it from r²SCAN to HSE06.", "At a charge of −1, it has 2 Cu at 1.97 Å, 1 Sn at 2.03 Å and 1 Cd at 2.20 Å, where S had 2 Cu at 2.31 Å, 1 Sn at 2.44 Å and 1 Cd at 2.54 Å. At a charge of 0, with one unpaired electron and 40% of the atoms' spin on two Cu and one N, it has 2 Cu at 1.96 Å, 1 Sn at 2.04 Å and 1 Cd at 2.21 Å, where S had 2 Cu at 2.31 Å, 1 Sn at 2.44 Å and 1 Cd at 2.54 Å.", "At a charge of +1 it or the atoms near it can rearrange, but the best such structure that was found misses being stable by 0.51 eV where it comes nearest: it has 1 S at 1.71 Å, 1 Sn at 2.14 Å, 1 Cd at 2.28 Å and 1 Cu at 2.46 Å, where S had 2 Cu at 2.31 Å, 1 Sn at 2.44 Å and 1 Cd at 2.54 Å (of which 1 Cu is now 4.12 Å away), and lies 1.1 Å off the site, and one S atom has moved 1.3 Å towards the defect's site.", "These energies put the crystal 6 meV per atom above its competing phases of other formulas, which is within the functional's error, so it is taken as level with them, which narrows the chemical potentials' range or fixes them.", "The level (0/−1) is probably shallow, since nearly all of its depth is the correction for the cell's size. Only the nearest neighbours are listed, so longer bonds may be left out."]}, "run_times": {"this_property": ["Our DFT code, HSE06 single point with band energies (8 atoms, 5×5×5 k-mesh, bands at 2 k-points): 56 s on 16 vCPUs (AMD EPYC).", "Our DFT code, r²SCAN single point with band energies (8 atoms, 147 k-points, bands at 4 k-points): 10 s on 4 vCPUs (AMD EPYC).", "Our DFT code, r²SCAN DFPT permittivity and Born charges with their ground state (8 atoms, 75 k-points): 9.0 min on 4 vCPUs (AMD EPYC).", "Our DFT code, r²SCAN DFPT Γ-point phonons with their ground state (8 atoms, 75 k-points): 8.0 min on 16 vCPUs (AMD EPYC).", "pydefect, finite-size charge corrections, 17 runs: 2 to 3 s each on 4 vCPUs, summing to 45 s.", "Its runs, timed or not, include those on the perfect crystal, and any on an element, but not those behind its hull of competing phases."]}}